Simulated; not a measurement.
{"formula": "ZrO2", "space_group": "P2_1/c", "property": "phonon-limited carrier mobility", "of": {"carriers": "electrons"}, "method": {"name": "Iterated Boltzmann equation with all phonons and electron–phonon matrix elements in PBEsol at the structure given, dipoles and quadrupoles included, on bands that our own script fitted to HSE06's, without spin–orbit coupling", "program": "ABINIT 10.8.3, and our DFT code for HSE06's bands", "known_error": "It leaves out defects and polarons, and in our tests on oxides of early transition metals, for KTaO₃'s and anatase's electrons, it gave five and eight times the measured mobilities."}, "notes": ["The conductivity mass is the harmonic mean over three axes.", "In an oxide whose conduction band is made of d states, as this one's may be, the electrons drag a distortion of the lattice along. This calculation leaves that out, and gave two such oxides five and eight times their measured mobilities.", "Values without an axis are means over directions.", "The acoustic phonons' share is that of the resistivity's mean over directions, on the coarser mesh of wavevectors.", "The remaining notes are on the crystal's structure and ground state.", "The gap in r²SCAN is typically 20 to 30% too narrow, by our tests."], "caution": "Some of these results are doubtful; see the notes after them.", "structure": {"cell": {"a": 5.154, "b": 5.226, "c": 5.332, "beta": 99.41}, "sites": [["Zr", "4e", 0.2239, 0.0422, 0.2903], ["O", "4e", 0.0503, 0.7428, 0.5224], ["O", "4e", 0.4313, 0.1673, 0.6551]], "relaxed_in": "r²SCAN", "starting_structure": "a measured one from the Crystallography Open Database"}, "values": {"drift_mobility_300K_cm2_per_V_s": 19, "principal_drift_mobility_300K_cm2_per_V_s": [4.7, 25, 28], "weighted_mobility_300K_cm2_per_V_s": 76, "diffusion_coefficient_300K_cm2_per_s": 0.49, "momentum_relaxation_time_300K_fs": 18, "acoustic_branches_share_of_resistance_to_nearest_5_percent": 10, "conductivity_mass_300K_in_electron_masses": 1.7, "principal_conductivity_mass_300K_in_electron_masses": [1.0, 1.4, 7.4], "density_of_states_mass_of_all_valleys_300K_in_electron_masses": 2.5, "effective_density_of_states_300K_1e19_per_cm3": 9.9, "modelled_seebeck_coefficient_at_1e18_per_cm3_300K_microvolt_per_K": -550, "modelled_highest_power_factor_300K_microwatt_per_cm_K2": 6.9, "electronic_permittivity": 4.6, "static_permittivity": 20.5, "highest_phonon_energy_meV": 101}, "ground_state": {"method": "r²SCAN", "program": "our DFT code", "energy_above_hull_meV_per_atom": 0, "magnetic_order": "none"}, "notes_on_the_results": {"notes": ["The electrons lie in one valley at the zone-boundary point k = (0.5, 0, 0) in the cell's reciprocal vectors. The band's next minimum is 0.40 eV further from the gap, in one valley at Γ.", "The permittivities are PBEsol's, with its gap widened by 1.62 eV, as much as HSE06 widens it between PBEsol's edges. 1/ε∞ − 1/ε₀, together with the polar phonons' energy, sets how strongly those of long wavelength scatter. At shorter wavelengths the scattering keeps more of PBEsol's own screening.", "The Seebeck coefficient and the power factor are from a model with these carriers alone, in which the conductivity is a power of the energy, fitted to the Boltzmann equation's solution. The power factor is the highest within the doping that the model covers, at about 9 × 10¹⁹ per cm³. The model leaves out scattering by dopants, screening by their carriers, and phonon drag. In our tests on 19 samples of seven crystals, within the doping that it covers, it gave 0.3 to 1.4 times the measured Seebeck coefficients, and typically 0.8 times. It gave 1.2 to 6 times four measured power factors. Whether a crystal with so wide a gap can be doped that far isn't calculated. With a third as many wavevectors the power factor is 19% higher.", "With PBEsol's own bands (conductivity mass 1.7 mₑ) and electronic permittivity (5.3), the mobility would be about the same. With a third as many wavevectors for the carriers, the mobility is 6% higher. That is for the mean. The coarser mesh gives principal values of 5, 26 and 30.", "So large a static permittivity rests on soft harmonic phonons, in a functional that didn't relax the structure, and may be far off. Seven such crystals got 0.5 to 4.7 times their measured values, and typically 1.2 times."]}, "run_times": {"this_property": ["ABINIT, PBEsol search for band valleys with its ground state (12 atoms): 13 min on 32 vCPUs (Intel Xeon).", "ABINIT, PBEsol DFPT electron–phonon coupling with its ground state and iterative Boltzmann mobilities (12 atoms, 3×3×3 q-mesh, k-meshes up to 22×18×10 near the band edge): 2.1 h on 60 vCPUs (Intel Xeon)."]}}